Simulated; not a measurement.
{"subject": "A step of wet etching: the Ge–Ge bond of GeH₂–Ge on an edge of a ten-atom cage cut from germanium and capped with H, as on a (100) face, attacked in water by OH⁻, with 3 further water molecules", "context": "The cluster is a free molecule that stands for one site of germanium, with no lattice to hold it. The etchant is met in TMAH, KOH and ammonia baths. Clusters and etchants are crossed systematically, so this needn't be a workable etch, and one step's rate isn't a film's etch rate.", "cluster_smiles": "[GeH2]1[GeH]2[GeH2][GeH]3[GeH2][GeH]1[GeH2][GeH:2]([GeH2]2)[GeH2:1]3", "etchant_smiles": "[OH-:3]", "numbered_atoms": "1 is the centre, 2 leaves it, and 3 or an atom like it attacks. Protons on N, O, S and halogens are free to move, so the names are of the starting forms.", "total_charge": -1, "method": {"search": "A learned potential (OrbMol-v2), with a correction for the solvent that we fitted to DFT, searched at random for the complexes, intermediates and saddles, with protons passing directly or by way of the other molecules. It kept only paths on which the named etchant breaks the named bond, though a water may bind the centre too, and which leave the cluster's other bonds whole. So an attack by another of the molecules, on another bond or on a capping group may be faster. Most of that search ran on a quicker network that we taught to copy the potential, which then refined the lowest. All structures are closed shells, so no path by way of radicals, or of the solid's own electrons and holes, was searched.", "structures_and_vibrations": "B3LYP-D4 in PySCF, in a C-PCM continuum of water with SMD's radii (but at least 2 Å for metals), then converged the lowest candidates, followed each saddle downhill to both its ends by relaxations in short steps, and gave the vibrations, by differences of its forces. Its basis is def2-SVP on H to F, and def2-TZVP on heavier atoms without the main groups' f functions, with diffuse functions on N, chalcogens and halogens. Every structure, vibration and energy here is from DFT or beyond. ", "energies": "Final energies are single points by PySCF, in the def2-TZVPD basis with density fitting, in SMD's continuum of water at 25 °C, with SMD18's radii for Br and I and at least 2 Å for each metal. Elements past Kr have def2's scalar-relativistic core potentials, and there is no other relativity, no spin–orbit coupling and no counterpoise correction. The second continuum is C-PCM, with 1.2 times the van der Waals radii (1.32 Å for H, and at least 2.4 Å for metals) and no surface tensions. The values in a vacuum are on the same structures. There most ions with two or more negative charges don't bind their last electrons, which only the basis holds in.", "charges_and_bond_orders": "Charges, Wiberg's bond orders (both in intrinsic atomic orbitals) and frontier levels are ωB97M-V's in SMD. Atoms are numbered by their lines in that point's own structure, and angles are in degrees.", "free_energies": "A free energy adds to each method's energy the zero-point and thermal terms of a rigid rotor and harmonic oscillator, with Grimme's free-rotor entropy for soft modes, at 1 mol/L. Each state is the lowest arrangement that was found for it, with no symmetry number or entropy of conformers, so values are for one bond. Changes of conformer and of hydrogen bonds, the moves of protons away from an intermediate's centre or within the reactants' and products' complexes, and a metal's uptake of water are all taken to be fast.", "barriers_and_rates": "The barrier is the largest rise in free energy along the path, from the separate reactants, their complex, or any intermediate that is reached before that rise's top. B3LYP-D4, with estimated thermal terms, judges which minima off the path are so reached. But where such a minimum seemed deep enough to raise the barrier, and its way in lay within about 30 kJ/mol of that top, ωB97M-V at 25 °C settles it for all methods. Every method's barrier is along the path that is lowest by ωB97M-V, which needn't be its own lowest. Rates are Eyring's, with no tunnelling or recrossing. The continuum is that of pure water at 25 °C at every temperature, which is a rough stand-in for a hot or concentrated bath, and its own entropy is counted in the energy. Bringing molecules together costs a gas's entropy here, so a barrier from the separate reactants probably grows too fast with temperature, by roughly 15 kJ/mol in 100 K, and these rates give no reliable activation energy."}, "known_errors": "These calculations missed their check against measurements, in every method. On 31 measured rates of molecules in water, ωB97M-V's barriers are 13 kJ/mol (17%) off on average, which is over a hundredfold in rate. It orders 49 of 53 clearly different pairs of molecules' rates rightly, but its differences are about as far off as the measured ones are large. Against 19 etch rates of Si, Ge and their compounds, each taken as one site's barrier, it's 27 kJ/mol (30%) off, and orders only 16 of 21 clear pairs rightly, so it doesn't predict selectivities. Its 22 activation energies are 30 kJ/mol (51%) too low on average. No molecule tested an oxidation, fluoride's attack on Si, or any bond of Si or Ge but Si–O, and nothing tested HfO₂, ZrO₂, a low-k film or any III–V compound but AlN. For bonds of Ge, ωB97M-V rightly makes SiGe slower than Si in TMAH, but with a barrier 40 kJ/mol (46%) too high. That of Ge in H₂O₂ is 57 (83%) too high, which wrongly makes it slower than Si there, though it really etches far faster. Water's own path also runs in such a bath, so a barrier above water's doesn't mean that this etchant slows the step. In our own tests, three new searches in place of the one, with an earlier and less thorough way of following them up, moved 102 barriers by 4 kJ/mol (6%) on average, 13 of them by over 10, and by at most 26. Converging and vibrating the structures again in a triple-zeta basis on every atom moved 21 smaller cases' barriers by 1.2 kJ/mol (1.4%) on average, and by at most 4. The forces leave out the grid's response. Adding it, on a finer grid, moved 34 structures' free energies by 0.3 kJ/mol on average (0.4% of a typical barrier), and by at most 3.", "separate_reactants": {"about": "The zero of every level is the cluster alone at 1 mol/L, and the etchant together with its waters at 1 mol/L, each in the continuum.", "cluster": {"centre": "Ge10", "centre's_charge": 0.17, "centre's_neighbours": [{"atoms": "Ge10–Ge8", "group": "GeH(Ge)(Ge), which leaves", "length_ang": 2.441, "bond_order": 0.98, "charge": 0.04}, {"atoms": "Ge10–Ge4", "group": "GeH(Ge)(Ge)", "length_ang": 2.441, "bond_order": 0.98, "charge": 0.04, "angle_from_the_leaving_atom": 110}, {"atoms": "Ge10–H25", "group": "H", "length_ang": 1.55, "bond_order": 0.96, "charge": -0.08, "angle_from_the_leaving_atom": 110}, {"atoms": "Ge10–H26", "group": "H", "length_ang": 1.55, "bond_order": 0.96, "charge": -0.08, "angle_from_the_leaving_atom": 110}], "highest_filled_eV": -8.899, "lowest_empty_eV": 0.932}, "etchant_with_its_waters": {"molecules": "OH⁻ + 3 H₂O", "highest_filled_eV": -9.85}}, "mechanism": "direct: no adduct of the new group was found to lie on the path", "lowest_path_found": [{"point": "the reactants' complex", "molecules": "Ge₁₀H₁₆ + OH⁻ + 3 H₂O", "free_energy_at_25_C_kJ_per_mol": {"ωB97M-V": 22.7, "PBE0-D3(BJ)": 22.5, "r²SCAN-D4": 23.0, "LC-ωPBE-D3(BJ)": 23.1, "ωB97M-V in C-PCM": 40.7}, "energy_without_thermal_terms_by_ωB97M-V_kJ_per_mol": -31.0, "centre": "Ge10", "centre's_charge": 0.17, "centre's_neighbours": [{"atoms": "Ge10–Ge8", "group": "GeH(Ge)(Ge), which leaves", "length_ang": 2.44, "bond_order": 0.98, "charge": 0.04}, {"atoms": "Ge10–Ge4", "group": "GeH(Ge)(Ge)", "length_ang": 2.44, "bond_order": 0.98, "charge": 0.04, "angle_from_the_leaving_atom": 110}, {"atoms": "Ge10–H29", "group": "H", "length_ang": 1.545, "bond_order": 0.96, "charge": -0.07, "angle_from_the_leaving_atom": 111}, {"atoms": "Ge10–H30", "group": "H", "length_ang": 1.551, "bond_order": 0.96, "charge": -0.08, "angle_from_the_leaving_atom": 109}]}, {"point": "saddle 1", "what": "Between the two ends of its descents, Ge10–O11 forms, Ge10–Ge8 breaks and H36 moves from O11 to O14.", "unstable_mode_per_cm": "52i", "that_mode_mostly_changes": ["Ge8–Ge10", "Ge10–O11"], "free_energy_at_25_C_kJ_per_mol": {"ωB97M-V": 81.8, "PBE0-D3(BJ)": 82.9, "r²SCAN-D4": 78.0, "LC-ωPBE-D3(BJ)": 99.6, "ωB97M-V in C-PCM": 70.1}, "energy_without_thermal_terms_by_ωB97M-V_kJ_per_mol": 16.7, "centre": "Ge10", "centre's_charge": 0.47, "centre's_neighbours": [{"atoms": "Ge10–Ge8", "group": "GeH(Ge)(Ge), which leaves", "length_ang": 2.753, "bond_order": 0.58, "charge": -0.2}, {"atoms": "Ge10–Ge4", "group": "GeH(Ge)(Ge)", "length_ang": 2.448, "bond_order": 0.95, "charge": 0.02, "angle_from_the_leaving_atom": 94}, {"atoms": "Ge10–O11", "group": "OH", "length_ang": 2.059, "bond_order": 0.4, "charge": -0.92, "hydrogen_bonds_accepted": 1, "angle_from_the_leaving_atom": 172}, {"atoms": "Ge10–H29", "group": "H", "length_ang": 1.54, "bond_order": 0.93, "charge": -0.1, "angle_from_the_leaving_atom": 91}, {"atoms": "Ge10–H30", "group": "H", "length_ang": 1.547, "bond_order": 0.92, "charge": -0.1, "angle_from_the_leaving_atom": 84}], "other_changing_bonds": [{"atoms": "O11–H36", "length_ang": 1.574, "bond_order": 0.18}], "other_imaginary_modes_counted_as_real_per_cm": ["10i"]}, {"point": "intermediate 1", "what": "an intermediate with the bond broken and a new group on the centre", "molecules": "Ge₁₀H₁₇O⁻ + 3 H₂O", "free_energy_at_25_C_kJ_per_mol": {"ωB97M-V": 70.3, "PBE0-D3(BJ)": 77.7, "r²SCAN-D4": 70.1, "LC-ωPBE-D3(BJ)": 98.4, "ωB97M-V in C-PCM": 58.2}, "energy_without_thermal_terms_by_ωB97M-V_kJ_per_mol": 2.4, "centre": "Ge10", "centre's_charge": 0.69, "centre's_neighbours": [{"atoms": "Ge10–Ge8", "group": "GeH(Ge)(Ge), which leaves", "length_ang": 4.45, "bond_order": 0, "charge": -0.39}, {"atoms": "Ge10–Ge4", "group": "GeH(Ge)(Ge)", "length_ang": 2.441, "bond_order": 0.96, "charge": 0.0, "angle_from_the_leaving_atom": 78}, {"atoms": "Ge10–O14", "group": "OH", "length_ang": 1.841, "bond_order": 0.71, "charge": -0.81, "hydrogen_bonds_accepted": 2, "angle_from_the_leaving_atom": 42}, {"atoms": "Ge10–H29", "group": "H", "length_ang": 1.548, "bond_order": 0.93, "charge": -0.11, "angle_from_the_leaving_atom": 98}, {"atoms": "Ge10–H30", "group": "H", "length_ang": 1.543, "bond_order": 0.95, "charge": -0.09, "angle_from_the_leaving_atom": 140}]}, {"point": "saddle 2", "what": "Between the two ends of its descents, H31 moves from O11 to Ge8.", "unstable_mode_per_cm": "1143i", "that_mode_mostly_changes": ["O11–H31", "Ge8–H31"], "free_energy_at_25_C_kJ_per_mol": {"ωB97M-V": 116.0, "PBE0-D3(BJ)": 113.5, "r²SCAN-D4": 96.5, "LC-ωPBE-D3(BJ)": 128.0, "ωB97M-V in C-PCM": 105.2}, "energy_without_thermal_terms_by_ωB97M-V_kJ_per_mol": 59.9, "centre": "Ge10", "centre's_charge": 0.69, "centre's_neighbours": [{"atoms": "Ge10–Ge8", "group": "GeH₂(Ge)(Ge), which leaves", "length_ang": 4.239, "bond_order": 0, "charge": -0.12}, {"atoms": "Ge10–Ge4", "group": "GeH(Ge)(Ge)", "length_ang": 2.45, "bond_order": 0.94, "charge": -0.01, "angle_from_the_leaving_atom": 83}, {"atoms": "Ge10–O11", "group": "O", "length_ang": 1.79, "bond_order": 0.83, "charge": -0.93, "hydrogen_bonds_accepted": 3, "angle_from_the_leaving_atom": 40}, {"atoms": "Ge10–H29", "group": "H", "length_ang": 1.553, "bond_order": 0.93, "charge": -0.12, "angle_from_the_leaving_atom": 146}, {"atoms": "Ge10–H30", "group": "H", "length_ang": 1.554, "bond_order": 0.92, "charge": -0.13, "angle_from_the_leaving_atom": 96}], "other_changing_bonds": [{"atoms": "Ge8–H31", "length_ang": 1.725, "bond_order": 0.66}, {"atoms": "O11–H31", "length_ang": 1.38, "bond_order": 0.28}]}, {"point": "the products' complex", "molecules": "Ge₁₀H₁₇O⁻ + 3 H₂O", "free_energy_at_25_C_kJ_per_mol": {"ωB97M-V": 54.2, "PBE0-D3(BJ)": 64.1, "r²SCAN-D4": 53.3, "LC-ωPBE-D3(BJ)": 58.7, "ωB97M-V in C-PCM": 58.3}, "energy_without_thermal_terms_by_ωB97M-V_kJ_per_mol": 2.6, "centre": "Ge10", "centre's_charge": 0.69, "centre's_neighbours": [{"atoms": "Ge10–Ge8", "group": "GeH₂(Ge)(Ge), which leaves", "length_ang": 4.678, "bond_order": 0, "charge": 0.15}, {"atoms": "Ge10–Ge4", "group": "GeH(Ge)(Ge)", "length_ang": 2.447, "bond_order": 0.94, "charge": -0.01}, {"atoms": "Ge10–O11", "group": "O", "length_ang": 1.781, "bond_order": 0.88, "charge": -0.96, "hydrogen_bonds_accepted": 3}, {"atoms": "Ge10–H29", "group": "H", "length_ang": 1.549, "bond_order": 0.9, "charge": -0.13}, {"atoms": "Ge10–H30", "group": "H", "length_ang": 1.556, "bond_order": 0.92, "charge": -0.13}]}], "barrier": {"at_25_C_kJ_per_mol": {"ωB97M-V": 116.0, "PBE0-D3(BJ)": 113.5, "r²SCAN-D4": 96.5, "LC-ωPBE-D3(BJ)": 128.0, "ωB97M-V in C-PCM": 105.2}, "range_over_the_methods_kJ_per_mol": 31.5, "that_range_as_percent_of_ωB97M-V's_barrier": 27, "by_ωB97M-V_it_runs": "from the separate reactants to saddle 2", "its_parts_by_ωB97M-V_kJ_per_mol": {"energy_in_a_vacuum": -39.9, "the_continuum": 99.8, "zero_point_energy": -1.4, "thermal_enthalpy": -1.5, "minus_T_times_entropy": 59.0}, "the_same_rise_by_the_structures'_B3LYP-D4_kJ_per_mol": 123.6}, "rates": [{"celsius": 25, "barrier_by_ωB97M-V_kJ_per_mol": 116.0, "log10_of_the_rate_per_second_with_1_mol_per_L_of_etchant": {"ωB97M-V": -7.5, "PBE0-D3(BJ)": -7.1, "r²SCAN-D4": -4.1, "LC-ωPBE-D3(BJ)": -9.6, "ωB97M-V in C-PCM": -5.6}, "log10_of_the_dilute_rate_constant_from_the_separate_reactants_by_ωB97M-V_L_per_mol_s": -7.5}, {"celsius": 80, "barrier_by_ωB97M-V_kJ_per_mol": 127.1, "log10_of_the_rate_per_second_with_1_mol_per_L_of_etchant": {"ωB97M-V": -5.9, "PBE0-D3(BJ)": -5.6, "r²SCAN-D4": -3.1, "LC-ωPBE-D3(BJ)": -7.7, "ωB97M-V in C-PCM": -4.3}}], "net_reaction": {"about": "That bond's reaction with the neutral reagent, between separate molecules in the continuum with no explicit water, each at 1 mol/L but for water, which is pure. Against eight measured equilibria, ωB97M-V's net reactions are 28 kJ/mol (109%) too favourable for the four in which HF replaces a borate's OH, and 6 (47%) off on average for the rest.", "smiles": "O + [GeH2]1[GeH]2[GeH2][GeH]3[GeH2][GeH]1[GeH2][GeH]([GeH2]2)[GeH2]3 >> [OH][GeH2][GeH]1[GeH2][GeH]2[GeH2][GeH2][GeH2][GeH]([GeH2]1)[GeH2]2", "free_energy_at_25_C_kJ_per_mol": {"ωB97M-V": 48.0, "PBE0-D3(BJ)": 59.1, "r²SCAN-D4": 50.4, "LC-ωPBE-D3(BJ)": 52.6, "ωB97M-V in C-PCM": 55.0}, "energy_without_thermal_terms_by_ωB97M-V_kJ_per_mol": 24.8}, "starts_in_the_search": 8686, "series": ["MH₂–M′ in a ten-atom cage, as on a (100) face, in which what changes is the elements", "GeH₂–Ge on an edge of a ten-atom cage cut from germanium and capped with H, as on a (100) face with each etchant"], "structures_ang": {"the separate cluster": ["Ge -1.566 -1.722 1.579", "Ge -0.397 -2.368 -0.465", "Ge -1.221 -1.020 -2.326", "Ge -0.829 1.345 -1.867", "Ge -1.996 1.979 0.180", "Ge -1.174 0.641 2.050", "Ge 1.222 1.018 2.327", "Ge 2.399 0.383 0.285", "Ge 1.996 -1.979 -0.183", "Ge 1.566 1.723 -1.577", "H -3.085 -1.989 1.428", "H -1.077 -2.589 2.766", "H -0.651 -3.872 -0.757", "H -2.734 -1.277 -2.541", "H -0.509 -1.432 -3.639", "H -1.352 2.201 -3.052", "H -3.522 1.771 0.009", "H -1.782 3.486 0.470", "H -1.921 1.045 3.350", "H 1.754 0.193 3.526", "H 1.493 2.508 2.656", "H 3.922 0.628 0.463", "H 2.546 -2.853 0.972", "H 2.758 -2.403 -1.464", "H 1.837 3.226 -1.313", "H 2.324 1.357 -2.878"], "the reactants' complex": ["Ge 0.516 -1.912 3.315", "Ge 0.675 0.298 2.288", "Ge -1.545 0.910 1.480", "Ge -2.281 -0.672 -0.226", "Ge -2.430 -2.879 0.809", "Ge -0.238 -3.539 1.658", "Ge 1.351 -3.612 -0.195", "Ge 1.514 -1.405 -1.230", "Ge 2.287 0.174 0.461", "Ge -0.690 -0.785 -2.072", "O 0.237 3.766 -1.989", "O 0.908 4.072 0.525", "O 2.004 2.192 -3.100", "O -2.275 3.039 -1.950", "H -0.470 -1.877 4.510", "H 1.892 -2.338 3.887", "H 1.153 1.334 3.342", "H -1.552 2.359 0.932", "H -2.542 0.889 2.666", "H -3.677 -0.249 -0.758", "H -2.935 -3.922 -0.221", "H -3.464 -2.860 1.964", "H -0.335 -4.944 2.316", "H 2.741 -4.068 0.316", "H 0.895 -4.662 -1.240", "H 2.530 -1.453 -2.403", "H 2.536 1.569 -0.159", "H 3.650 -0.309 1.021", "H -0.636 0.555 -2.840", "H -1.168 -1.860 -3.082", "H 0.295 4.641 -2.400", "H 0.644 3.952 -0.450", "H 0.458 3.351 0.989", "H 2.295 1.611 -2.382", "H 1.319 2.808 -2.667", "H -1.299 3.323 -1.965", "H -2.361 2.504 -1.147"], "saddle 1": ["Ge 0.970 -3.405 2.121", "Ge 0.548 -3.072 -0.262", "Ge 1.802 -1.103 -0.973", "Ge 1.242 0.933 0.264", "Ge 1.537 0.457 2.648", "Ge 0.173 -1.446 3.342", "Ge -2.162 -1.016 2.753", "Ge -2.321 -0.425 0.359", "Ge -1.829 -2.639 -0.615", "Ge -0.970 1.945 -0.016", "O -0.200 3.843 -0.226", "O 0.984 1.674 -3.679", "O -1.263 0.082 -3.463", "O 1.120 4.077 -2.445", "H 0.242 -4.683 2.614", "H 2.481 -3.640 2.382", "H 1.071 -4.299 -1.062", "H 3.319 -1.337 -0.737", "H 1.650 -0.889 -2.500", "H 2.306 2.000 -0.129", "H 3.035 0.176 2.939", "H 1.168 1.717 3.476", "H 0.366 -1.675 4.869", "H -2.993 -2.251 3.216", "H -2.650 0.146 3.670", "H -3.895 -0.352 0.192", "H -2.630 -3.831 -0.011", "H -2.103 -2.715 -2.145", "H -1.658 2.156 -1.377", "H -1.735 2.391 1.253", "H 0.364 4.063 0.532", "H 1.020 2.556 -3.221", "H 1.657 1.134 -3.236", "H -0.487 0.690 -3.493", "H -1.440 -0.043 -2.518", "H 0.608 4.013 -1.566", "H 0.673 4.769 -2.954"], "intermediate 1": ["Ge 2.454 -2.990 -0.963", "Ge 1.462 -1.105 -2.159", "Ge 2.428 0.900 -1.154", "Ge 2.295 1.006 1.288", "Ge 2.151 -1.108 2.518", "Ge 1.449 -3.084 1.260", "Ge -0.993 -3.109 1.085", "Ge -1.787 -0.872 0.335", "Ge -0.983 -1.196 -2.003", "Ge 0.535 2.547 1.983", "O -1.123 2.713 -1.683", "O -3.731 1.820 -1.670", "O -3.666 3.087 0.891", "O -0.994 2.269 0.995", "H 2.188 -4.318 -1.720", "H 3.997 -2.844 -0.876", "H 1.960 -1.128 -3.635", "H 3.935 0.968 -1.518", "H 1.799 2.195 -1.729", "H 3.598 1.704 1.775", "H 3.553 -1.351 3.139", "H 1.196 -0.878 3.719", "H 2.017 -4.313 2.029", "H -1.349 -4.359 0.216", "H -1.505 -3.497 2.509", "H -3.286 -1.334 0.014", "H -1.353 -2.538 -2.720", "H -1.494 -0.111 -3.003", "H 0.117 2.397 3.466", "H 0.836 4.030 1.680", "H -0.484 2.117 -2.101", "H -2.782 2.080 -1.770", "H -3.702 0.865 -1.499", "H -2.717 2.891 1.051", "H -3.830 2.659 0.024", "H -1.210 1.298 0.937", "H -0.982 2.589 -0.710"], "saddle 2": ["Ge -1.538 -0.732 3.562", "Ge -2.440 -0.736 1.294", "Ge -1.341 -2.519 0.036", "Ge 1.103 -2.587 0.150", "Ge 2.006 -1.954 2.332", "Ge 0.826 -0.138 3.454", "Ge 1.125 1.987 2.285", "Ge 0.259 1.943 -0.010", "Ge -2.127 1.487 0.327", "Ge 2.219 -1.419 -1.692", "O 1.332 0.046 -2.211", "O -1.190 2.609 -3.525", "O -1.111 -0.096 -3.141", "O 1.633 2.105 -3.914", "H -2.312 0.283 4.442", "H -1.716 -2.119 4.234", "H -3.952 -1.102 1.351", "H -1.860 -3.874 0.589", "H -1.779 -2.483 -1.451", "H 1.484 -4.086 -0.035", "H 1.982 -3.206 3.249", "H 3.504 -1.589 2.153", "H 1.398 -0.036 4.898", "H 0.462 3.086 3.165", "H 2.645 2.318 2.316", "H 0.273 3.464 -0.405", "H -2.935 1.552 -0.999", "H -2.848 2.482 1.283", "H 2.331 -2.360 -2.922", "H 3.658 -1.007 -1.274", "H 0.943 0.867 -1.172", "H -1.266 3.020 -2.650", "H -1.257 1.636 -3.347", "H -1.674 -0.447 -2.435", "H -0.173 -0.120 -2.764", "H 0.707 2.416 -3.858", "H 1.631 1.310 -3.315"], "the products' complex": ["Ge 2.415 2.391 2.057", "Ge 0.520 2.828 0.583", "Ge 0.956 1.869 -1.619", "Ge 1.336 -0.536 -1.471", "Ge 3.249 -0.920 -0.004", "Ge 2.794 -0.014 2.214", "Ge 0.820 -1.142 3.114", "Ge -1.071 0.367 3.427", "Ge -1.513 1.962 1.631", "Ge -0.724 -1.660 -0.775", "O -1.940 -1.489 -2.065", "O -3.690 -3.398 -2.304", "O -3.076 0.867 -2.178", "O -0.932 -1.306 -4.477", "H 3.688 3.092 1.519", "H 2.141 2.979 3.464", "H 0.348 4.364 0.429", "H -0.220 2.185 -2.575", "H 2.207 2.568 -2.213", "H 1.710 -1.054 -2.889", "H 3.552 -2.436 0.103", "H 4.511 -0.256 -0.611", "H 3.999 -0.293 3.152", "H 0.432 -2.319 2.191", "H 1.163 -1.765 4.493", "H -0.781 1.195 4.705", "H -2.288 3.154 2.253", "H -2.465 1.334 0.589", "H -1.267 -1.032 0.532", "H -0.472 -3.171 -0.504", "H -2.355 -0.450 3.722", "H -2.992 -2.665 -2.204", "H -3.305 -4.020 -2.938", "H -2.629 -0.041 -2.111", "H -2.832 1.314 -1.354", "H -1.300 -1.383 -3.535", "H 0.009 -1.117 -4.348"]}, "run_times": ["search by a learned potential (OrbMol-v2) plus a model of solvation (37 atoms): 1,047 s on 32 vCPUs (Intel Xeon).", "convergence of saddles, with the descents to their ends, by B3LYP-D4 in C-PCM water, in PySCF, 2 runs (37 atoms): 5,516 to 6,771 s each on 32 vCPUs (AMD EPYC).", "relaxation of the lowest candidates by B3LYP-D4 in C-PCM water, in PySCF, 4 runs (29 to 37 atoms): 1,672 to 3,425 s each on 32 vCPUs (AMD EPYC).", "vibrations by B3LYP-D4 in C-PCM water, in PySCF, 19 runs (26 to 37 atoms): 1,278 to 3,355 s each on 32 vCPUs (AMD EPYC, Intel Xeon).", "search by a learned potential (OrbMol-v2) plus a model of solvation, 3 runs (11 to 29 atoms): 34 to 633 s each on 16 vCPUs (AMD EPYC).", "relaxation of the lowest candidates by B3LYP-D4 in C-PCM water, in PySCF (26 atoms): 186 s on 16 vCPUs (AMD EPYC).", "relaxation of the lowest candidates by B3LYP-D4 in C-PCM water, in PySCF, 2 runs (3 to 11 atoms): 17 to 108 s each on 4 vCPUs (AMD EPYC).", "vibrations by B3LYP-D4 in C-PCM water, in PySCF, 2 runs (3 to 11 atoms): 7 to 101 s each on 4 vCPUs (AMD EPYC).", "search by a learned potential (OrbMol-v2) plus a model of solvation (3 atoms): 10 s on 4 vCPUs (AMD EPYC).", "def2-TZVPD single points in PySCF, in four functionals in SMD water, and in ωB97M-V also in C-PCM and a vacuum, 6 runs (29 to 37 atoms): 1,024 to 2,876 s each on 16 vCPUs (AMD EPYC, Intel Xeon).", "def2-TZVPD single points in PySCF, in four functionals in SMD water, and in ωB97M-V also in C-PCM and a vacuum (26 atoms): 1,118 s on 8 vCPUs (AMD EPYC).", "def2-TZVPD single points in PySCF, in four functionals in SMD water, and in ωB97M-V also in C-PCM and a vacuum, 2 runs (3 to 11 atoms): 18 to 74 s each on 4 vCPUs (AMD EPYC)."]}